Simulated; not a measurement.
{"formula": "CaBiGaO4", "space_group": "Cmcm", "property": "elastic stiffness", "method": {"name": "r²SCAN, from the stresses under small strains with the atoms relaxed, at 0 K", "program": "dft", "known_error": "In our tests of r²SCAN on semiconductors and insulators without moments, the bulk modulus was typically 6% from the measured one (167 crystals), and the shear modulus 4%, mostly too high (57)."}, "notes": ["The values leave out spin–orbit coupling.", "The remaining notes are on the crystal's structure and ground state.", "With spin–orbit coupling a gap in r²SCAN is usually too narrow, so it needn't be nearer the real one than the gap without."], "caution": "Some of these results are doubtful; see the notes after them.", "structure": {"cell": {"a": 5.982, "b": 9.506, "c": 7.25}, "sites": [["Ca", "4a", 0, 0, 0], ["Bi", "4c", 0, 0.3312, 0.25], ["Ga", "4c", 0, 0.6508, 0.25], ["O", "8f", 0, 0.2415, 0.5453], ["O", "8g", 0.2301, 0.5118, 0.25]], "relaxed_in": "r²SCAN", "starting_structure": "a calculated one from the Alexandria database"}, "values": {"bulk_modulus_GPa": null, "shear_modulus_GPa": null, "young_modulus_GPa": null, "poisson_ratio": null, "elastically_stable": null, "elastic_constants_GPa": null, "density_g_per_cm3": 6.17}, "ground_state": {"method": "r²SCAN", "program": "dft", "energy_above_hull_meV_per_atom": 92, "magnetic_order": "none"}, "notes_on_the_results": {"notes": ["A strain of about 1% moves atoms by up to 0.50 Å, and that cell ends about 3 meV per atom below the relaxed crystal. So the crystal is unstable, or only a small barrier keeps it from a lower structure, and there are no reliable elastic constants. Atoms of the site O1, counting that element's sites in the structure's order, move furthest, one of them roughly along [01−2], under the strain ε₁ = −1%, ε₄ = −1.5% (x along a and y in the plane of a and b).", "A linear fit to the stresses all the same gives, in GPa, C₁₁ = 112, C₁₂ = 48.2, C₁₃ = 39.0, C₂₂ = 203, C₂₃ = 124, C₃₃ = 194, C₄₄ = 33.6, C₅₅ = 17.3, C₆₆ = 7.1 (atoms relaxed under strains of about 1%, x along a and y in the plane of a and b). Hill's mean of those gives a bulk modulus of 94.8 GPa and a shear modulus of 24.8 GPa. These numbers may be far off, and don't count as results.", "That fit includes the lower structure's stress, so its numbers aren't this crystal's.", "The remaining notes are on the crystal's structure and ground state.", "Without spin–orbit coupling, a wide gap in r²SCAN of an oxide of Bi is typically within about 10% of the measured edge of absorption."]}, "run_times": {"this_property": ["r²SCAN relaxation in a fixed cell for the elastic constants, 6 runs (14 atoms, 96 k-points): from 13 s (5 steps) to 21 s (10 steps) on 16 vCPUs, summing to 95 s."]}}